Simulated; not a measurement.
{"formula": "TiV2Ga", "space_group": "P4_2/mmc", "property": "a calculation that gave no result", "of": {"calculation": "the spins' linear response", "settings": {"transition": "Néel", "functional": "r2SCAN"}}, "method": {"name": "the spins' linear response, for the crystal as relaxed in r²SCAN", "program": "dft"}, "notes": ["The remaining notes are on the crystal's structure and ground state.", "r²SCAN can give a metal moments that are too large, or that the real one lacks, and can choose the wrong order."], "structure": {"cell": {"a": 4.961, "c": 4.81}, "sites": [["Ti", "2e", 0, 0, 0.25], ["V", "4k", 0.2548, 0.5, 0.5], ["Ga", "2c", 0, 0.5, 0]], "relaxed_in": "r²SCAN", "starting_structure": "a calculated one from the Open Quantum Materials Database"}, "ground_state": {"method": "r²SCAN", "program": "dft", "energy_above_hull_meV_per_atom": 43, "magnetic_order": "antiferromagnetic"}, "notes_on_the_results": {"notes": ["The calculation in r²SCAN gave no ordering temperature. The response couldn't be completed, as happens where a moment dies on the finer mesh or the state is unstable, so there are no values."]}, "run_times": {"this_calculation": ["r²SCAN single point (16 atoms, 72 k-points, spin-polarised, light settings): 17 s on 4 vCPUs (Intel Xeon).", "r²SCAN single point with exchange couplings, stopped by an error (16 atoms, 432 k-points, spin-polarised): 77 min on 16 vCPUs (Intel Xeon).", "Together these used 20 vCPU-hours."]}}